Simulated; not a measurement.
{"formula": "Ba3O2(AsO4)", "space_group": "Cmc2_1", "property": "band gap and magnetic moments under pressure", "method": {"name": "r²SCAN, from cells of slightly less and more volume with the shape and atoms relaxed, at 0 K", "program": "dft", "known_error": "In our tests of r²SCAN on nine mostly stiff crystals without moments, the gap's dE/d ln V was on average 1.0 eV from the measured one and its dE/dP 7 meV per GPa, though a soft crystal's error per GPa can be many times that, and those tests say nothing of a magnet's slopes."}, "notes": ["The remaining notes are on the crystal's structure and ground state.", "Where the moments lie on non-metals, the gap in r²SCAN can be far narrower than a hybrid functional's.", "r²SCAN can choose the wrong magnetic order, or give one to a crystal that really has none."], "caution": "Some of these results are doubtful; see the notes after them.", "values": {"gap_slope_with_pressure_meV_per_GPa": -9.8, "gap_slope_with_log_volume_eV": 0.48, "least_direct_gap_slope_with_log_volume_eV": 0.58, "log_moment_slope_with_log_volume": 0.11, "hydrostatic_bulk_modulus_GPa": 48.9}, "structure": {"cell": {"a": 10.492, "b": 13.189, "c": 5.725}, "sites": [["Ba", "4a", 0, 0.1066, 0], ["Ba", "8b", 0.1949, 0.3903, 0.0291], ["As", "4a", 0, 0.3055, 0.5676], ["O", "4a", 0, 0.2949, 0.2725], ["O", "4a", 0, 0.4283, 0.6595], ["O", "8b", 0.131, 0.248, 0.6826], ["O", "8b", 0.161, 0.0073, 0.2672]], "relaxed_in": "r²SCAN", "starting_structure": "a calculated one from the Alexandria database"}, "ground_state": {"method": "r²SCAN", "program": "dft", "energy_above_hull_meV_per_atom": 103, "band_gap_eV": 0.61, "magnetic_order": "ferromagnetic", "kind_of_order_is_decided_in_this_method": false}, "notes_on_the_results": {"notes": ["With 2% less and more volume (steps of 0.02 in ln V), and the shape and atoms relaxed, in the same magnetic order, the pressure changes by +1.05 and −0.91 GPa, which is a bulk modulus of 48.9 GPa. Each 1% of volume changes a by 0.34%, b by 0.55% and c by 0.11%.", "The r²SCAN gap changes by −9 meV when squeezed and by +10 meV when stretched, so dE/d ln V is 0.48 eV and dE/dP is −9.8 meV per GPa.", "The least direct gap changes by −11 meV when squeezed and by +12 meV when stretched, so its dE/d ln V is 0.58 eV and its dE/dP is −11.9 meV per GPa.", "The integral of the spin density's size, which is 0.12 μB per atom, changes by −0.21% when squeezed and by +0.22% when stretched, so d ln m/d ln V is 0.11. The net moment doesn't change.", "Its elastic constants didn't settle whether the structure is mechanically stable, and these results are for it with its symmetry kept.", "A slope of under 1 eV in the volume is within the method's error, so even its sign is unsure.", "The remaining notes are on the crystal's structure and ground state.", "The magnetic order is undecided, since the lowest states are too close to rank with confidence.", "A distortion to a lower symmetry strains the crystal by up to 0.4% and shifts atoms by up to 0.10 Å, which is averaged out in the structure that is given."]}, "run_times": {"this_property": ["r²SCAN relaxation in a fixed cell, 9 runs (40 atoms, 64 k-points, spin-polarised): from 3.3 min (3 steps) to 7.9 min (6 steps) on 16 vCPUs (AMD EPYC), summing to 48 min.", "r²SCAN single point, 3 runs (20 atoms, spin-polarised): from 34 s (112 k-points) to 51 s (120 k-points) on 16 vCPUs (AMD EPYC), summing to 2.2 min.", "r²SCAN single point with band energies, 3 runs (20 atoms, bands at 54 k-points, spin-polarised): from 58 s (112 k-points) to 71 s (120 k-points) on 16 vCPUs (AMD EPYC), summing to 3.3 min.", "Together these used 14 vCPU-hours."]}}